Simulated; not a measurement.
{"formula": "LiMgMoF6", "space_group": "P-31c", "property": "band gap", "method": {"name": "HSE06, without phonons or spin–orbit coupling", "program": "dft", "known_error": "In our one test on a magnet of a 4d or 5d metal HSE06's gap was about 2 eV wider than the measured one, and in 44 magnetic insulators of 3d metals it missed by 0.7 eV on average."}, "notes": ["Whether the gap is direct is judged in the zone of the magnetic cell, which is twice as large as the crystal's primitive cell and folds its bands.", "Excitations within a partly filled d shell can absorb light far below this gap.", "An atomic sphere holds only a third to three quarters of a 4d or 5d ion's spin.", "The remaining notes are on the crystal's structure and ground state.", "The gap in r²SCAN+U may be too narrow, but a U on Mo or W can also open a gap in a crystal that is really a metal.", "r²SCAN+U can choose the wrong magnetic order, or give one to a crystal that really has none."], "caution": "The crystal's structure or ground state is in some doubt; see the notes after the results.", "values": {"band_gap_eV": 4.63, "gap_type": "indirect, but nearly direct", "least_direct_gap_eV": 4.64, "sizes_of_the_largest_moments_within_atomic_spheres_μB": {"Mo": 1.76}}, "structure": {"cell": {"a": 5.101, "c": 8.901}, "sites": [["Li", "2c", "1/3", "2/3", 0.25], ["Mg", "2b", 0, 0, 0], ["Mo", "2d", "2/3", "1/3", 0.25], ["F", "12i", 0.0086, 0.3298, 0.127]], "relaxed_in": "r²SCAN+U (U = 2.7 eV on Mo)", "starting_structure": "a calculated one from the Alexandria database"}, "ground_state": {"method": "r²SCAN+U", "program": "dft", "energy_above_hull_meV_per_atom": 20, "band_gap_eV": 5.15, "magnetic_order": "antiferromagnetic", "kind_of_order_is_decided_in_this_method": false}, "notes_on_the_results": {"notes": ["The remaining notes are on the crystal's structure and ground state.", "The crystal lies 20 meV per atom above another structure of this formula, one from our own calculations in space group P4_2nm.", "The magnetic order is undecided, since the lowest states are too close to rank with confidence.", "The gap depends on the order: in r²SCAN+U and on the same k-points, another state, with a net moment of 3.0 μB per formula unit, has a gap that is 0.09 eV narrower."]}, "run_times": {"this_property": ["HSE06 single point with band energies (36 atoms, 16 k-points, bands at 5 k-points, spin-polarised): 1.9 min on 16 vCPUs (Intel Xeon).", "PBEsol+U single point (36 atoms, 12 k-points, spin-polarised): 41 s on 4 vCPUs (Intel Xeon).", "HSE06 single point (36 atoms, 16 k-points, spin-polarised): 65 s on 16 vCPUs (Intel Xeon).", "Together these used 51 vCPU-minutes."]}}